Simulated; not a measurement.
{"material": "amorphous SiO₂/largely crystalline HfO₂ with an oxide layer of 50% Ga and 50% Sc, at 3.6×10¹⁴ cations/cm²", "family": "thinner and thicker dipole layers between amorphous silica and largely crystalline hafnia", "design": {"dopant": "Sc", "codopant": "Ga", "share": 50, "cations": 4}, "added_cations_1e14_per_cm2": {"Ga": 1.81, "Sc": 1.81}, "method": "Learned potentials made this structure. NEP89 quenched the two films, and PET-MAD relaxed them, and then, with every mass set to 25 u, melted the middle of the stack at 5000 K, held it at 3200 K for 4.5 ps, cooled it to 1400 K in 9 ps and then to 100 K, and relaxed it. r²SCAN at 500 eV (PAW, Γ point, dipole correction) then relaxed it for up to 12 steps, towards 0.12 eV/Å. Atoms tagged 0 stayed where the potentials put them, and those tagged 2 moved as one body. The undoped stacks' and crystalline oxides' values were calculated beforehand in the DFT code, with the same PAW files. A threshold shift is the vacuum step of a blank, which is the same stack with a layer of HfO₂, less this stack's. The blank's layer has as many cations as this one. What HSE06 adds to the blank is taken from a blank with eight. No cell was tested for whether bonds still join the silica to the hafnia.", "check_against_measurements": "At this dose the method failed its check. With La, Al and Y, mean shifts from the blank were 0.165 V off, where predicting no shift gives 0.166, though the three came out in the measured order. From the stack with no layer, which wasn't the check's zero, they were 0.05 V off. The measured values were interpolated or scaled from other doses, and the other elements and quantities are unchecked at this one. No measured shift was compared for Ga. Measured with Sc alone, in other stacks: −0.05 V for a whole film of its oxide, with fixed charge taken out (Adachi et al., ECS Transactions 11(4), 157, 2007).", "limits": "There is no silicon channel, gate metal or fixed charge, and the layer was put at the interface by hand. The potentials have no explicit long-range electrostatics. PET-MAD's energies favour large dipoles more than r²SCAN's do, so it probably exaggerates differences between layers. The slab's free faces can set its gap. The melt's height is fixed by an assumed volume for each oxide, which the added thickness mostly repeats.", "note": "This is one small glass. Its step scatters from glass to glass by 0.6 to 1.2 V, depending on the layer, so only the mean of many is a prediction. A state's shares are as the DFT code divides it among the atoms, and another division would give other shares.", "zero_of_the_shifts": "The blank only adds HfO₂ to HfO₂, which should shift nothing, yet its vacuum step lies 0.21 ± 0.05 V from that of the stack with no layer, for an unknown cause. So the zero of these shifts is unsure by about that much, and those from the blank were mostly more negative than the measured ones. This layer's mean shift is negative from the blank and positive from the stack with no layer, so the calculation doesn't show which way it moves a threshold.", "threshold_shift_of_all_cells_V": {"mean": -0.055, "standard_error": 0.077, "cells": 127, "mean_from_the_stack_with_no_layer": 0.153}, "r2SCAN": {"vacuum_step_hafnia_less_silica_eV": -0.428, "slab_gap_eV": 3.762, "highest_filled_state_shares": {"O": 0.95, "Si": 0.0, "Hf": 0.05, "Sc": 0.0, "Ga": 0.0}, "lowest_empty_state_shares": {"O": 0.49, "Si": 0.06, "Hf": 0.18, "Sc": 0.06, "Ga": 0.21}, "threshold_shift_V": -1.168, "largest_force_left_eV_per_angstrom": 0.108, "dopants": {"Ga": {"effective_coordination_number": 4.28, "oxygen_bond_angstrom": 1.891, "share_of_its_oxygens_on_Si": 0.75, "share_of_its_oxygens_on_Hf": 0.38}, "Sc": {"effective_coordination_number": 5.24, "oxygen_bond_angstrom": 2.115, "share_of_its_oxygens_on_Si": 0.7, "share_of_its_oxygens_on_Hf": 0.4}}, "Si_O_Si_bridges": 42, "oxygens_on_one_Si": 12, "O_O_bonds": 0}, "structure_from_the_learned_potentials": {"cell_angstrom": [10.5, 10.5, 27.0], "elements": "O O Si O O O O O O Si Si O Si Si Si O O O Si O O O Si O O O Si Si O O Si O O O Si O Si O O Si O O O O O Si O Si O Si Si O O Si Si Si O O O O O Si O O O O Si Si O O O O Hf O O Hf Hf O O Hf O O O Hf O O O O O O O O O Hf O O O Hf Hf O O Hf O Hf O O Hf O Hf O Hf O O O Hf O Hf Hf O O O O O Hf Hf O Hf Hf Hf Hf O O O O O O Hf O O O O Hf O O Sc O Ga O Sc O O O O Ga", "tags": "0111101110000010111110111110000101101110001000100110001101101110110101012112212111112221121122221122211112222121211112222211211211111122112222221111111111", "positions_angstrom": [[4.499, 5.243, 7.868], [1.956, 2.621, 9.561], [4.899, 4.381, 11.667], [5.656, 8.515, 11.923], [2.675, 8.278, 11.803], [5.368, 9.921, 7.697], [5.579, 5.803, 12.04], [9.422, 0.01, 9.776], [9.192, 5.172, 11.066], [0.792, 3.009, 8.518], [7.914, 2.068, 6.244], [8.447, 5.785, 8.377], [2.76, 0.124, 5.503], [0.438, 2.083, 5.733], [8.701, 6.313, 9.955], [2.792, 8.955, 5.09], [9.752, 3.402, 13.437], [5.14, 7.013, 9.745], [9.025, 4.771, 12.708], [7.549, 4.223, 13.058], [9.625, 7.652, 9.806], [0.823, 3.657, 5.348], [2.52, 8.343, 10.208], [6.31, 0.569, 12.407], [7.455, 7.01, 10.701], [8.122, 1.89, 11.139], [1.757, 2.414, 11.162], [3.788, 9.513, 7.891], [1.086, 4.467, 7.799], [6.609, 2.054, 5.238], [2.963, 7.455, 5.921], [2.643, 6.798, 9.59], [4.731, 3.863, 5.613], [3.891, 4.07, 12.933], [4.014, 5.934, 9.287], [4.02, 1.155, 5.085], [2.264, 4.321, 13.13], [9.887, 9.272, 11.961], [3.56, 9.387, 9.49], [8.201, 5.135, 6.92], [9.337, 1.757, 5.49], [6.716, 5.608, 6.351], [0.313, 1.617, 11.375], [8.079, 3.522, 6.948], [2.84, 0.066, 7.122], [6.01, 0.874, 8.113], [4.053, 4.658, 10.314], [5.057, 2.26, 5.771], [9.622, 5.495, 6.15], [9.533, 1.544, 10.353], [6.507, 1.605, 11.122], [3.342, 8.028, 7.398], [1.396, 0.926, 5.043], [5.08, 5.308, 6.338], [10.055, 9.95, 13.421], [5.573, 9.676, 13.049], [7.493, 1.018, 7.434], [2.935, 1.726, 11.968], [2.003, 8.214, 14.69], [1.676, 6.366, 5.938], [9.665, 8.769, 14.452], [5.935, 7.118, 11.148], [9.853, 2.736, 9.285], [4.261, 6.503, 5.54], [1.124, 9.103, 9.887], [9.546, 6.044, 13.567], [0.707, 5.04, 6.287], [10.092, 9.11, 10.348], [0.707, 1.94, 7.315], [1.512, 3.939, 11.76], [5.08, 1.998, 7.384], [6.05, 1.008, 9.715], [9.146, 4.679, 20.418], [5.728, 10.185, 18.224], [5.74, 2.995, 11.446], [3.894, 2.092, 21.523], [7.394, 2.093, 21.525], [0.406, 4.942, 15.962], [5.643, 6.041, 21.898], [2.015, 8.894, 16.638], [2.157, 10.207, 18.291], [6.109, 9.113, 14.444], [8.936, 5.015, 18.228], [9.267, 9.116, 16.458], [0.39, 8.815, 20.142], [9.147, 3.237, 21.947], [3.894, 8.815, 20.139], [3.97, 4.676, 16.161], [7.811, 2.506, 15.9], [3.898, 6.093, 19.94], [0.205, 7.692, 16.584], [9.199, 2.331, 18.046], [7.388, 8.814, 20.14], [9.139, 9.927, 20.425], [7.392, 6.095, 19.94], [9.14, 0.793, 21.898], [2.291, 4.711, 18.183], [9.219, 3.879, 16.638], [5.642, 9.931, 20.428], [7.399, 3.564, 20.132], [2.143, 3.234, 21.941], [0.409, 1.129, 17.868], [5.696, 2.157, 17.624], [5.708, 3.52, 16.154], [7.526, 10.348, 16.285], [0.395, 6.095, 19.938], [5.647, 4.681, 20.416], [5.643, 0.796, 21.904], [0.391, 7.338, 21.528], [9.182, 10.224, 18.271], [3.893, 7.339, 21.528], [3.943, 9.819, 16.383], [9.138, 8.483, 21.952], [5.657, 4.857, 18.295], [0.464, 6.652, 14.803], [5.423, 7.207, 17.198], [7.229, 6.129, 17.814], [0.393, 2.092, 21.522], [2.142, 6.039, 21.894], [3.897, 3.563, 20.13], [2.142, 0.792, 21.895], [0.39, 0.844, 19.939], [5.703, 2.574, 14.376], [7.504, 1.14, 17.801], [7.389, 7.339, 21.529], [1.999, 3.051, 14.2], [2.155, 3.604, 16.494], [2.142, 9.926, 20.423], [5.913, 9.014, 16.464], [3.868, 5.96, 17.841], [2.688, 7.46, 17.67], [3.656, 2.081, 15.948], [0.466, 10.314, 16.365], [4.068, 10.271, 13.401], [3.9, 0.844, 19.941], [2.142, 8.482, 21.951], [3.895, 0.91, 17.714], [7.793, 7.865, 16.976], [7.39, 0.845, 19.942], [0.395, 3.564, 20.128], [5.64, 8.486, 21.957], [2.146, 4.678, 20.416], [9.143, 6.041, 21.896], [5.645, 3.239, 21.943], [7.722, 2.408, 13.84], [0.312, 2.415, 16.063], [2.487, 9.289, 13.274], [9.28, 0.852, 13.808], [3.873, 1.903, 13.812], [1.099, 0.076, 13.584], [1.919, 5.707, 13.778], [7.32, 4.9, 16.207], [2.16, 2.168, 17.934], [0.307, 2.025, 14.178]]}, "structure_after_r2SCAN": {"cell_angstrom": [10.5, 10.5, 27.0], "elements": "O O Si O O O O O O Si Si O Si Si Si O O O Si O O O Si O O O Si Si O O Si O O O Si O Si O O Si O O O O O Si O Si O Si Si O O Si Si Si O O O O O Si O O O O Si Si O O O O Hf O O Hf Hf O O Hf O O O Hf O O O O O O O O O Hf O O O Hf Hf O O Hf O Hf O O Hf O Hf O Hf O O O Hf O Hf Hf O O O O O Hf Hf O Hf Hf Hf Hf O O O O O O Hf O O O O Hf O O Sc O Ga O Sc O O O O Ga", "tags": "0111101110000010111110111110000101101110001000100110001101101110110101012112212111112221121122221122211112222121211112222211211211111122112222221111111111", "positions_angstrom": [[4.499, 5.243, 7.868], [2.018, 2.585, 9.463], [5.025, 4.388, 11.614], [5.69, 8.549, 11.788], [2.692, 8.25, 11.744], [5.368, 9.921, 7.697], [5.662, 5.825, 11.995], [9.498, 0.032, 9.652], [9.314, 5.206, 10.989], [0.792, 3.009, 8.518], [7.914, 2.068, 6.244], [8.447, 5.785, 8.377], [2.76, 0.124, 5.503], [0.438, 2.083, 5.733], [8.766, 6.34, 9.915], [2.792, 8.955, 5.09], [9.877, 3.402, 13.322], [5.218, 6.992, 9.687], [9.152, 4.784, 12.622], [7.674, 4.245, 12.954], [9.66, 7.684, 9.683], [0.823, 3.657, 5.348], [2.559, 8.325, 10.158], [6.404, 0.574, 12.341], [7.543, 7.038, 10.694], [8.22, 1.848, 11.115], [1.882, 2.374, 11.064], [3.788, 9.513, 7.891], [1.086, 4.467, 7.799], [6.609, 2.054, 5.238], [2.963, 7.455, 5.921], [2.694, 6.779, 9.568], [4.731, 3.863, 5.613], [4.021, 4.035, 12.856], [4.062, 5.927, 9.282], [4.02, 1.155, 5.085], [2.392, 4.296, 13.002], [9.954, 9.297, 11.827], [3.613, 9.38, 9.488], [8.201, 5.135, 6.92], [9.337, 1.757, 5.49], [6.716, 5.608, 6.351], [0.431, 1.579, 11.293], [8.079, 3.522, 6.948], [2.84, 0.066, 7.122], [6.01, 0.874, 8.113], [4.136, 4.649, 10.291], [5.057, 2.26, 5.771], [9.622, 5.495, 6.15], [9.621, 1.526, 10.314], [6.6, 1.608, 11.072], [3.342, 8.028, 7.398], [1.396, 0.926, 5.043], [5.08, 5.308, 6.338], [10.18, 9.955, 13.286], [5.673, 9.676, 12.947], [7.493, 1.018, 7.434], [3.083, 1.693, 11.831], [2.188, 8.19, 14.556], [1.676, 6.366, 5.938], [9.826, 8.754, 14.3], [6.011, 7.129, 11.085], [9.872, 2.767, 9.291], [4.261, 6.503, 5.54], [1.185, 9.085, 9.766], [9.685, 6.045, 13.478], [0.707, 5.04, 6.287], [10.155, 9.126, 10.223], [0.707, 1.94, 7.315], [1.637, 3.903, 11.64], [5.08, 1.998, 7.384], [6.086, 0.989, 9.704], [9.365, 4.67, 20.213], [5.941, 10.17, 18.03], [5.886, 3.024, 11.362], [4.113, 2.084, 21.318], [7.613, 2.084, 21.32], [0.608, 4.921, 15.794], [5.862, 6.033, 21.693], [2.214, 8.874, 16.493], [2.359, 10.2, 18.1], [6.27, 9.07, 14.288], [9.147, 5.007, 18.025], [9.458, 9.102, 16.305], [0.609, 8.807, 19.937], [9.366, 3.228, 21.742], [4.113, 8.806, 19.934], [4.15, 4.656, 15.963], [7.964, 2.49, 15.752], [4.117, 6.084, 19.735], [0.391, 7.675, 16.436], [9.384, 2.324, 17.866], [7.607, 8.805, 19.935], [9.358, 9.919, 20.22], [7.611, 6.086, 19.735], [9.359, 0.784, 21.692], [2.502, 4.706, 17.995], [9.405, 3.86, 16.456], [5.861, 9.923, 20.223], [7.618, 3.556, 19.926], [2.362, 3.226, 21.736], [0.6, 1.119, 17.68], [5.875, 2.136, 17.436], [5.912, 3.542, 16.012], [7.728, 10.33, 16.086], [0.614, 6.087, 19.733], [5.866, 4.672, 20.211], [5.862, 0.788, 21.699], [0.61, 7.33, 21.323], [9.382, 10.221, 18.077], [4.112, 7.33, 21.323], [4.14, 9.796, 16.217], [9.357, 8.474, 21.747], [5.87, 4.821, 18.074], [0.646, 6.639, 14.666], [5.629, 7.163, 16.978], [7.439, 6.113, 17.621], [0.612, 2.083, 21.317], [2.361, 6.031, 21.689], [4.116, 3.555, 19.925], [2.361, 0.784, 21.69], [0.609, 0.836, 19.734], [5.866, 2.579, 14.234], [7.694, 1.131, 17.598], [7.608, 7.33, 21.324], [2.125, 3.029, 14.054], [2.344, 3.594, 16.332], [2.361, 9.918, 20.218], [6.111, 8.987, 16.308], [4.078, 5.941, 17.643], [2.897, 7.436, 17.505], [3.813, 2.054, 15.772], [0.663, 10.293, 16.186], [4.187, 10.274, 13.315], [4.119, 0.836, 19.736], [2.361, 8.473, 21.746], [4.087, 0.895, 17.524], [7.984, 7.864, 16.836], [7.609, 0.836, 19.736], [0.614, 3.556, 19.923], [5.858, 8.477, 21.752], [2.365, 4.67, 20.211], [9.362, 6.033, 21.691], [5.864, 3.23, 21.738], [7.859, 2.404, 13.691], [0.481, 2.394, 15.901], [2.61, 9.313, 13.174], [9.41, 0.85, 13.686], [4.033, 1.91, 13.693], [1.223, 0.072, 13.434], [2.073, 5.705, 13.606], [7.534, 4.9, 16.007], [2.346, 2.161, 17.764], [0.445, 2.013, 14.035]]}, "run_times": ["melt and quench of 2 cells with the learned potential PET-MAD, 64 runs (154 atoms): 1,962 to 5,348 s each on 4 vCPUs (AMD EPYC, Intel Xeon).", "r²SCAN relaxation, 128 runs (154 atoms): 89 to 797 s each on 16 vCPUs (AMD EPYC, Intel Xeon).", "HSE06 single point, 4 runs (154 atoms): 390 to 873 s each on 16 vCPUs (AMD EPYC, Intel Xeon)."]}